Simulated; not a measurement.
{"step": "SiH2I2* → SiH2I* + I*", "covered_by": "CH2CHCH2*, 4 in the cell, or 2.5 a nm²", "face": "IrSi(011)", "about": "Part of a network of reactions for the thermal atomic layer deposition of IrSi on itself. The slab was cut from the crystal at rev-vdW-DF2's lattice (a = 5.556, b = 3.295, c = 6.265 Å), and is 7.4 Å thick, with its lowest 50% of atoms held and Si outermost. In rev-vdW-DF2 it had the lowest surface energy, by only 1 to 3%, of 38 endings of 9 low-index faces that aren't polar, each in its smallest cell, at chemical potentials midway between those of the film's equilibria with its two neighbouring solids. In rev-vdW-DF2's tests of this slab with Cl, CO and an adatom, a finer k-mesh than the energies' moved an energy of adsorption by up to 0.03 eV (1.6%), and more held layers by 0.07 eV (4.1%), where the percentages are of those energies' mean size.", "method": "Plane-wave PAW DFT in our DFT code. rev-vdW-DF2 made the structures and vibrations, from starts that learned potentials proposed, and r²SCAN+rVV10, optB88-vdW and RPBE are single points on those structures. optB88-vdW is close kin to rev-vdW-DF2, so their agreement shows little. RPBE has no dispersion, so it binds large fragments too weakly, to the slab and to each other. A star marks what is adsorbed. Energies are electronic, with no zero-point energy unless they say so. PET-MAD ran with D3 dispersion. The slab is Ir48Si48, with its lowest 48 atoms held, in a cell of 1.57 nm² by 25 Å, with a dipole correction. Its k-mesh is 2×2 shifted for structures and 2×2 shifted for energies, which are extrapolated from a Gaussian smearing of 0.2 eV. Each energy had a search for lower electronic states. rev-vdW-DF2's also tested for a magnet, and the other methods have spin only where it found one. In a bond or a structure the slab's atoms are marked (s) and the layer's (l), and z is from the slab's highest atom under the layer alone. Atoms count as bonded within 1.22 times the sum of their covalent radii plus 0.1 Å, and hollows of different stacking aren't told apart. Wavenumbers are with the slab held still, so by the reduced mass the stretch of a bond to one of its atoms is too low, by up to about half where that atom is much the lighter. The layer is held still too, so the stretch of a heavy atom's bond to one of its light atoms can be several times too low. The layer's copies are spectators, and whatever the equation names is added to them. Every structure has that same count, which stay whole on the slab but are arranged anew, and its energy is taken against the layer alone, as its own search arranged it, which needn't be the lowest way. What is added can squeeze the spectators into the rest of a small cell, which can cost more than on a wide face at this coverage. Only a metal atom that is added, bare or in a complex, may bond to spectators, and not if one of its ligands is their like. Any other bond to one counts as another species, and so as another step. Whether such a layer would form, or last at a process's temperature, isn't tested here. Each reactant and product is at its lowest found, in a cell of its own with the whole layer. But SiH2I2* was sought by landing the free molecule, so a lower form may lie behind a barrier. A path may pass through such a form, and the values still count from the given one.", "the_layer_alone_in_rev-vdW-DF2": {"copies_by_their_bonds": {"C to 1 Ir; C to 1 Si (×2)": 4}}, "search": "The learned potential PET-MAD began 18 scans and 40 guesses with the bonds half made, tried tops in 80 further arrangements of the spectators, and refined the lowest. DFT tried 2 of its lowest paths, and a lower one may exist. Moves between sites, of the spectators too, are taken to be faster than the step.", "known_errors": ["Against 15 barriers of small molecules on Ru, Rh, Ir and NiAl, derived from measurements (three are those of functionals that match molecular beams, one of them RPBE), the mean absolute error was 0.41 eV (46% of the mean size) in rev-vdW-DF2, 0.50 (55%) in r²SCAN+rVV10, 0.35 (39%) in optB88-vdW and 0.16 (18%) in RPBE. On average rev-vdW-DF2 put the 7 from the gas 0.56 eV (77%) too low, the 5 splittings on the surface 0.29 eV (31%) too low and the 3 recombinations 0.28 eV (22%) too high. In rev-vdW-DF2, 29 differences between them of over 0.2 eV (0.87 on average) were 58% off, and 86% had the right sign. So rev-vdW-DF2 missed our pass mark (0.2 eV and 25%, with differences under 50% off and 85% right in sign). RPBE met it. Trends between faces are barely tested. No measured case had a halogen, a precursor or a large ligand, or was on Mo or a silicide.", "That check is of clean faces. Among spectators only two values were checked, water's binding among O on Ru and CO's barrier to burning among O on Rh (with 0.44 of a layer, against the measured 0.5), and the mean absolute error was 0.18 eV (20% of the mean size) in rev-vdW-DF2, 0.33 (37%) in r²SCAN+rVV10, 0.18 (21%) in optB88-vdW and 0.27 (30%) in RPBE. These are too few for a pass.", "A lower arrangement may exist. A fragment that is no step's reactant has seldom had such a start.", "Of 161 random states and tops on covered faces, a search twice as long from another seed found one lower by over 0.1 eV for 29 (18%), by 1.12 eV at most, and only a higher one for 25. It found one for 1 of the 2 that had none.", "In 14 random cases with no spin in the narrower cells, VASP's r²SCAN+rVV10 gave the saddles' heights over their two ends within 0.008 eV of this program's on average (1.0% of their mean size), and 0.04 eV at worst."], "outcome": "The top is a saddle that was converged on DFT's forces, with a negative curvature along its mode. DFT relaxations from its two sides gave the structures before and after it. Those could stop at 0.05 eV/Å, so either may be a shelf and no true minimum. The saddle's mode hardly changes the reacting I–Si distance, so it's mainly another motion, such as a turn, a slide or an approach to the slab.", "top_above_the_reactants_eV": {"covered": {"rev-vdW-DF2": 0.74, "r²SCAN+rVV10": 0.85, "optB88-vdW": 0.8, "RPBE": 1.75, "range": "1.01 eV, 98% of their mean size (0.11 eV without RPBE)"}}, "top_above_the_free_molecule_eV": {"covered": {"rev-vdW-DF2": 0.28, "r²SCAN+rVV10": 0.36, "optB88-vdW": 0.2, "RPBE": 2.03, "range": "1.83 eV, 255% of their mean size (0.16 eV without RPBE)", "signs": "agree"}}, "top_above_the_products_eV": {"covered": {"rev-vdW-DF2": 2.84, "r²SCAN+rVV10": 3.24, "optB88-vdW": 2.65, "RPBE": 2.56, "range": "0.68 eV, 24% of their mean size (0.59 eV without RPBE)"}}, "reaction_energy_eV": {"covered": {"rev-vdW-DF2": -2.11, "r²SCAN+rVV10": -2.39, "optB88-vdW": -1.85, "RPBE": -0.81, "range": "1.58 eV, 88% of their mean size (0.54 eV without RPBE)", "signs": "agree"}, "clean": {"rev-vdW-DF2": -1.94, "r²SCAN+rVV10": -2.22, "optB88-vdW": -1.77, "RPBE": -1.88}}, "rates": {"about": "By transition-state theory, at kT/h over the highest in free energy of the top and the two sides, with no tunnelling, diffusion or count of equivalent paths. Where two fragments meet, a constant is per site, and is to be multiplied by both coverages. The adsorbate's atoms vibrate harmonically on a rigid slab, with imaginary modes and those under 50 cm⁻¹ raised to that, which understates the entropy of what is loosely bound. They leave out the layer's own vibrations and the entropy of its arrangements.", "°C": [200, 300, 400], "forward": {"rev-vdW-DF2_zero_point_change_to_the_top_eV": -0.08, "rev-vdW-DF2_prefactor_over_the_top_at_300_°C_per_s": "2.0e+12", "log10_rate_constant_per_s": {"rev-vdW-DF2": [5.3, 6.5, 7.4], "r²SCAN+rVV10": [4.0, 5.5, 6.5], "optB88-vdW": [4.6, 6.0, 6.9], "RPBE": [-5.6, -2.4, -0.2], "range": [10.9, 8.9, 7.6], "range_without_RPBE": [1.3, 1.0, 0.9]}}, "backward": {"rev-vdW-DF2_zero_point_change_to_the_top_eV": -0.05, "rev-vdW-DF2_prefactor_over_the_top_at_300_°C_per_s": "2.2e+13", "log10_rate_constant_per_s": {"rev-vdW-DF2": [-16.5, -11.2, -7.5], "r²SCAN+rVV10": [-20.6, -14.7, -10.5], "optB88-vdW": [-14.4, -9.5, -6.1], "RPBE": [-13.5, -8.8, -5.4], "range": [7.1, 5.9, 5.1], "range_without_RPBE": [6.2, 5.2, 4.4]}}, "from_the_gas": {"about": "Of an ideal gas that is trapped at every collision, and then either leaves or takes this step, on 15 sites a nm². It assumes a free way to where the path begins, which may be a ready hole in the layer, so the real chance may be orders of magnitude lower.", "collisions_per_site_and_s_at_10_Pa": [4800.0, 4400.0, 4000.0], "log10_chance_per_collision_if_the_way_in_is_free": {"rev-vdW-DF2": [-7.4, -6.7, -6.3], "r²SCAN+rVV10": [-8.2, -7.5, -6.9], "optB88-vdW": [-6.5, -6.0, -5.7], "RPBE": [-26.1, -22.2, -19.4], "range": [19.6, 16.2, 13.7], "range_without_RPBE": [1.7, 1.5, 1.2]}}}, "in_rev-vdW-DF2": {"apart": {"SiH2I2*": "it lies clear of the slab", "I*": "I to 2 Ir and 1 Si", "SiH2I*": "Si to 2 Ir; H to 1 Ir"}, "along_the_path": {"before": {"eV_against_the_top_on_the_structures_mesh": -0.11, "parting_I1–Si2_Å": 2.46, "bonded": "I to 1 Si"}, "top": {"eV_against_the_top_on_the_structures_mesh": 0.0, "parting_I1–Si2_Å": 2.54, "bonded": "I to 1 Ir; H to 1 Ir; I to 1 Si"}, "after": {"eV_against_the_top_on_the_structures_mesh": -2.17, "parting_I1–Si2_Å": 3.64, "bonded": "I to 2 Ir; Si to 2 Ir; H to 1 Ir; I to 1 Si"}}, "at_the_top": {"bonds_to_the_slab_Å": {"I1–Ir(s)": [3.01], "H4–Ir(s)": [1.9], "I5–Si(s)": [3.08]}, "own_bonds_Å": {"I1–Si2": 2.54, "Si2–H3": 1.5, "Si2–H4": 1.58, "Si2–I5": 2.52}, "bader_charge_e": 0.06, "bader_charges_e": {"I1": -0.31, "Si2": 1.85, "H3": -0.63, "H4": -0.47, "I5": -0.39}, "work_function_eV": {"the_layer_alone": 4.29, "with_it": 4.19}, "wavenumbers_cm-1": "92i 32 41 49 61 70 82 239 329 459 492 711 776 1505 2082", "to_the_nearest_spectators_Å": ["Si2–H(l) 2.69", "I1–H(l) 2.80", "I1–H(l) 3.49"], "structure_Å": "I1 0.00 0.00 2.10; Si2 -1.08 -2.29 2.21; H3 -0.46 -2.78 3.49; H4 -0.56 -3.16 1.00; I5 -3.50 -2.55 2.86; Ir(s) -0.46 1.00 -0.70; Ir(s) -0.05 -3.42 -0.81; Si(s) -4.02 -2.66 -0.18; H(l) 1.56 -2.77 2.49; H(l) -2.57 1.02 2.53; H(l) 3.44 0.56 2.27"}}, "notes": ["SiH2I2* is bound differently on the clean face (I to 1 Si), so the two faces' values are of unlike states.", "On the clean face, the saddle's mode hardly changes the reacting Si–I distance, so it's mainly another motion, such as a turn, a slide or an approach to the slab.", "In RPBE the reactant lies above the free molecule at this structure, so barriers and rates from that state mean little there."], "doubts": ["The barrier to getting through the layer from the gas has no estimate here, and may be what limits this step.", "Some of these results are doubtful; see the notes after them."], "notes_on_the_results": {"doubts": ["On PET-MAD 6 of 56 starts of SiH2I2* broke up, so it may split where it reaches the slab, as most of those starts put it in a ready hole in the layer. Its state is only the lowest that stayed whole.", "In rev-vdW-DF2 1 of 5 starts of SiH2I2* on the clean face didn't stay as they were. The lowest of those became SiHI2* + H*, 1.28 eV below the given state, which may be short-lived.", "On PET-MAD 29 of 112 starts of SiH2I2* on the clean face broke up, so it may split as it lands. Its state is only the lowest that stayed whole.", "In rev-vdW-DF2 1 of 4 starts of SiH2I* on the clean face didn't stay as they were. The lowest of those became SiH2* + I*, 0.14 eV below the given state, which may be short-lived."]}, "run_times": ["a search for a fragment's layers with the learned potential PET-MAD (208 atoms): 10,047 s on 16 vCPUs (AMD EPYC).", "anneals by molecular dynamics, and relaxations with a learned potential, and not DFT (128 atoms): 137 s on one shared H100.", "relaxations with a learned potential, and not DFT (128 atoms): 2 s on one shared H100.", "rev-vdW-DF2 relaxation of a slab in our DFT code, 4 runs (128 atoms): 119 to 173 s each on 16 vCPUs (AMD EPYC).", "rev-vdW-DF2 single point on a slab in our DFT code, with a search for lower electronic states, 3 runs (128 to 133 atoms): 147 to 483 s each on 16 vCPUs (AMD EPYC, Intel Xeon).", "a search for a fragment's poses with the learned potential PET-MAD (101 atoms): 644 s on 16 vCPUs (AMD EPYC).", "a search for a step's saddles with the learned potential PET-MAD, 2 runs (101 to 133 atoms): 1,953 to 2,297 s each on 16 vCPUs (Intel Xeon).", "a search for a fragment's poses among spectators with the learned potential PET-MAD (133 atoms): 519 s on 16 vCPUs (Intel Xeon).", "rev-vdW-DF2 search for a saddle and its ends in our DFT code, with the learned potential PET-MAD choosing the steps (133 atoms): 1,094 s on 16 vCPUs (AMD EPYC).", "r²SCAN+rVV10 single point on a slab in our DFT code, with a search for lower electronic states, 2 runs (128 to 133 atoms): 257 to 277 s each on 16 vCPUs (AMD EPYC, Intel Xeon).", "optB88-vdW single point on a slab in our DFT code, with a search for lower electronic states, 2 runs (128 to 133 atoms): 58 to 74 s each on 16 vCPUs (AMD EPYC, Intel Xeon).", "RPBE single point on a slab in our DFT code, with a search for lower electronic states, 2 runs (128 to 133 atoms): 38 to 72 s each on 16 vCPUs (AMD EPYC, Intel Xeon).", "rev-vdW-DF2 force constants of an adsorbate by finite differences in our DFT code (133 atoms): 970 s on 16 vCPUs (Intel Xeon)."]}